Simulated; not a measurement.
{"series": "Core levels of the products of the adsorption of HCl on β-Si₃N₄(0001)", "what_changes": "how the surface is ended", "about": "These values are gathered from the members' own records, and the series may have further members that aren't given here. A pair of members is compared in the methods that have both. The methods disagree on it if two put it in opposite orders, each by more than any stated margin, and it's otherwise too close to tell if one is within that margin. Signs are counted likewise. A percentage is null where the mean size is within the margin. Agreement between methods doesn't show that they're right.", "quantities": [{"quantity": "Cl 2p3/2 binding energy from the clean face's vacuum level, in eV", "methods_and_checks": ["Plane-wave PAW DFT in VASP 6.6.1, as the difference of total energies with and without a core hole, corrected on a surface for the hole's periodic images. Each functional takes the same structure, which r²SCAN+rVV10 in our DFT code relaxed, mostly from a learned potential's proposal. Each element's binding energies are tied to one measured line, so the functionals' agreement on their size shows little, and it's their changes between members that test them. The runs have a frozen core, and on our test molecules r²SCAN's 2p shifts of Al, Si, P and S were on average 6 to 7% larger than all-electron PySCF's, by up to 0.6 eV, and some metals' were off by as large a share or more. A small shift whose initial- and final-state parts nearly cancel can be off by a larger one. A member with unlike atoms of an element gives the sort that its note names. Unless the quantity names an element, that atom can be of another element from one member to the next, as the one that binds comes first. Outside metals each face has its own zero, its vacuum level, so a change of binding energy between faces includes that of their potentials, and spectra wouldn't show it as it stands. Members can differ in their site and coverage, and their own records have the known errors."], "members": [{"member": "bare β-Si₃N₄(0001)", "note": "2p3/2 of Cl, bonded to Si of the surface; its sort is unchecked against measurements", "r²SCAN": 204.93, "HSE06": 204.9, "PBEsol": 204.96}, {"member": "β-Si₃N₄(0001) with 6.0 NH₂ and 6.0 NH per nm²", "note": "2p3/2 of Cl (which has no bond to the surface); its sort is unchecked against measurements", "r²SCAN": 201.35, "HSE06": 201.27, "PBEsol": 201.48}], "agreement": {"margin": 0.1, "all methods": {"on_each_member's_sign": {"agree": 2, "disagree": 0}, "on_each_pair's_order": {"agree": 1, "disagree": 0}}, "HSE06 against r²SCAN": {"on_each_member's_sign": {"agree": 2, "disagree": 0}, "on_each_pair's_order": {"agree": 1, "disagree": 0}, "mean_difference": -0.055, "mean_absolute_difference_as_percent_of_the_mean_size": 0.0, "mean_absolute_difference_in_changes_between_members_as_percent_of_their_mean_size": 1.4}, "PBEsol against r²SCAN": {"on_each_member's_sign": {"agree": 2, "disagree": 0}, "on_each_pair's_order": {"agree": 1, "disagree": 0}, "mean_difference": 0.08, "mean_absolute_difference_as_percent_of_the_mean_size": 0.0, "mean_absolute_difference_in_changes_between_members_as_percent_of_their_mean_size": 2.8}}}, {"quantity": "shift from free HCl's Cl bonded to H, in eV", "methods_and_checks": ["Plane-wave PAW DFT in VASP 6.6.1, as the difference of total energies with and without a core hole, corrected on a surface for the hole's periodic images. Each functional takes the same structure, which r²SCAN+rVV10 in our DFT code relaxed, mostly from a learned potential's proposal. Each element's binding energies are tied to one measured line, so the functionals' agreement on their size shows little, and it's their changes between members that test them. The runs have a frozen core, and on our test molecules r²SCAN's 2p shifts of Al, Si, P and S were on average 6 to 7% larger than all-electron PySCF's, by up to 0.6 eV, and some metals' were off by as large a share or more. A small shift whose initial- and final-state parts nearly cancel can be off by a larger one. A member with unlike atoms of an element gives the sort that its note names. Unless the quantity names an element, that atom can be of another element from one member to the next, as the one that binds comes first. Outside metals each face has its own zero, its vacuum level, so a change of binding energy between faces includes that of their potentials, and spectra wouldn't show it as it stands. Members can differ in their site and coverage, and their own records have the known errors."], "members": [{"member": "bare β-Si₃N₄(0001)", "note": "2p3/2 of Cl, bonded to Si of the surface; counted from free HCl's Cl bonded to H; its sort is unchecked against measurements", "r²SCAN": -2.46, "HSE06": -2.49, "PBEsol": -2.43}, {"member": "β-Si₃N₄(0001) with 6.0 NH₂ and 6.0 NH per nm²", "note": "2p3/2 of Cl (which has no bond to the surface); counted from free HCl's Cl bonded to H; its sort is unchecked against measurements", "r²SCAN": -6.04, "HSE06": -6.12, "PBEsol": -5.91}], "agreement": {"margin": 0.1, "all methods": {"on_each_member's_sign": {"agree": 2, "disagree": 0}, "on_each_pair's_order": {"agree": 1, "disagree": 0}}, "HSE06 against r²SCAN": {"on_each_member's_sign": {"agree": 2, "disagree": 0}, "on_each_pair's_order": {"agree": 1, "disagree": 0}, "mean_difference": -0.055, "mean_absolute_difference_as_percent_of_the_mean_size": 1.3, "mean_absolute_difference_in_changes_between_members_as_percent_of_their_mean_size": 1.4}, "PBEsol against r²SCAN": {"on_each_member's_sign": {"agree": 2, "disagree": 0}, "on_each_pair's_order": {"agree": 1, "disagree": 0}, "mean_difference": 0.08, "mean_absolute_difference_as_percent_of_the_mean_size": 1.9, "mean_absolute_difference_in_changes_between_members_as_percent_of_their_mean_size": 2.8}}}, {"quantity": "shift from the substrate's own line, of a surface atom that the species has changed, in eV", "methods_and_checks": ["Plane-wave PAW DFT in VASP 6.6.1, as the difference of total energies with and without a core hole, corrected on a surface for the hole's periodic images. Each functional takes the same structure, which r²SCAN+rVV10 in our DFT code relaxed, mostly from a learned potential's proposal. Each element's binding energies are tied to one measured line, so the functionals' agreement on their size shows little, and it's their changes between members that test them. The runs have a frozen core, and on our test molecules r²SCAN's 2p shifts of Al, Si, P and S were on average 6 to 7% larger than all-electron PySCF's, by up to 0.6 eV, and some metals' were off by as large a share or more. A small shift whose initial- and final-state parts nearly cancel can be off by a larger one. A member with unlike atoms of an element gives the sort that its note names. Unless the quantity names an element, that atom can be of another element from one member to the next, as the one that binds comes first. Outside metals each face has its own zero, its vacuum level, so a change of binding energy between faces includes that of their potentials, and spectra wouldn't show it as it stands. Members can differ in their site and coverage, and their own records have the known errors."], "members": [{"member": "bare β-Si₃N₄(0001)", "note": "2p3/2 of surface Si bonded to 3 N, and to Cl of the species; its sort is unchecked against measurements", "r²SCAN": 0.88, "HSE06": 0.9, "PBEsol": 0.83}, {"member": "β-Si₃N₄(0001) with 6.0 NH₂ and 6.0 NH per nm²", "note": "1s of surface N bonded to 3 H and Si; its sort is unchecked against measurements", "r²SCAN": 4.25, "HSE06": 4.27, "PBEsol": 3.99}], "agreement": {"margin": 0.1, "all methods": {"on_each_member's_sign": {"agree": 2, "disagree": 0}, "on_each_pair's_order": {"agree": 1, "disagree": 0}}, "HSE06 against r²SCAN": {"on_each_member's_sign": {"agree": 2, "disagree": 0}, "on_each_pair's_order": {"agree": 1, "disagree": 0}, "mean_difference": 0.02, "mean_absolute_difference_as_percent_of_the_mean_size": 0.8, "mean_absolute_difference_in_changes_between_members_as_percent_of_their_mean_size": 0.0}, "PBEsol against r²SCAN": {"on_each_member's_sign": {"agree": 2, "disagree": 0}, "on_each_pair's_order": {"agree": 1, "disagree": 0}, "mean_difference": -0.155, "mean_absolute_difference_as_percent_of_the_mean_size": 6.0, "mean_absolute_difference_in_changes_between_members_as_percent_of_their_mean_size": 6.2}}}]}